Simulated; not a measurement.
{"formula": "Sc", "space_group": "P6_3/mmc", "property": "sound speeds, the Debye temperature, and rough estimates of the thermal conductivity", "method": {"name": "Christoffel's equation for sound, starting from the crystal as relaxed in optB88-vdW", "program": "VASP 6.6.1", "run_in": "optB88-vdW", "by_quantity": ["Debye temperature, longitudinal speed of sound, transverse speed of sound: optB88-vdW, from the elastic constants"], "in_general": "The elastic constants, from strained cells in the ground state's own method, give the speeds and the Debye temperature. Cahill's model gives the conductivity of a glass, and Slack's formula a rough one for the crystal, with no scattering calculated and the anharmonicity guessed from Poisson's ratio. In our test on 51 measured crystals, with r²SCAN's elastic constants, Slack's was typically off by a factor of 2.6, either way. The ground state's own program gives the stresses. Our own scripts fit the elastic constants to them, and apply the published formulas."}, "values": {"longitudinal_sound_speed_of_a_polycrystal_in_km/s": 5.68, "shear_sound_speed_of_a_polycrystal_in_km/s": 3.25, "Debye_mean_of_the_sound_speeds_in_km/s": 3.61, "highest_sound_speed_in_any_direction_in_km/s": 5.78, "lowest_sound_speed_in_any_direction_in_km/s": 3.15, "acoustic_impedance_of_a_polycrystal_in_MRayl": 17.7, "Debye_temperature_from_the_elastic_constants_in_K": 373, "least_lattice_thermal_conductivity_at_300_K_by_Cahill's_model_in_W/(m_K)": 0.74, "lattice_thermal_conductivity_at_300_K_by_Slack's_formula_in_W/(m_K)": null}, "structure": {"cell": {"a": 3.293, "c": 5.094}, "sites": [["Sc", "2c", "1/3", "2/3", 0.25]], "relaxed_in": "optB88-vdW", "starting_structure": "a measured one from the Crystallography Open Database"}, "notes_on_the_results": {"notes": ["Sound, from the elastic constants by VASP's optB88-vdW: in a polycrystal 5.68 km/s lengthwise and 3.25 in shear, from a bulk modulus of 56.8 GPa, a shear modulus of 32.9 GPa and a density of 3.12 g/cm³. Its acoustic impedance is 17.7 MRayl.", "The three waves' speeds in km/s are 5.77, 3.23 and 3.15 along a; 5.78, 3.15 and 3.15 along c. Over all directions they range from 3.15 to 5.78.", "Debye temperature: 373 K, from a mean speed of 3.61 km/s, which is over the single crystal's directions and weights the slowest waves most.", "Cahill's model gives 0.74 W/(m K) at 300 K for the conductivity that its lattice would have as a glass, which is roughly the least that it could have.", "In optB88-vdW it is a metal, whose electrons carry and scatter heat, so Slack's estimate is left out."]}, "run_times": {"this_calculation": ["The learned potential PET-OMat, finite-difference Hessian to precondition DFT's relaxation, 4 runs (2 atoms): 1 to 9 s each on 4 vCPUs (AMD EPYC), summing to 20 s.", "VASP, optB88-vdW relaxation in a fixed cell for the elastic constants, 4 runs (2 atoms, 10,000 k-points): from 74 s (1 step) to 7.8 min (2 steps) on 16 vCPUs (AMD EPYC), summing to 18 min.", "Together these used 4.7 vCPU-hours."]}}